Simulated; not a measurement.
{"formula": "LiP", "space_group": "P2_1/c", "property": "Seebeck coefficient against doping and temperature", "of": {"carriers": "holes"}, "method": {"name": "Boltzmann equation at a constant relaxation time, on HSE06's bands with spin–orbit coupling, as our own script fitted them to its levels and r²SCAN's", "program": "The DFT code and BoltzTraP2 26.3.1", "known_error": "In our only tests with gaps over 1 eV in r²SCAN, on three oxides and TiCoSb, whose gaps reach 2.2 eV, it fell short of all 14 measured coefficients, typically by a third. Our checks add no k-points between the lines that a note describes, so a value can occasionally be off by several times what they show, above all where many bands cross near an edge, as in a supercell."}, "notes": ["Each mass is that of one parabolic band with as many holes and the same conductivity or Seebeck coefficient.", "The values without an axis are for grains of all orientations side by side. In so low a symmetry the axes are the conductivity's principal ones, which are found anew at each doping and temperature.", "While one sign of carrier conducts, the coefficient depends on how the relaxation time changes with energy, and not on its length. The second set of values has scattering in proportion to the density of states, which in doped crystals missed measurements by more, nearly always falling short, and sometimes had the wrong sign.", "The highest power factor is sought among the dopings of 10¹⁷ to 10²¹ per cm³ that give the coefficient the carriers' own sign, and leave the Fermi level within 0.5 eV of the gap.", "Doping only moves the Fermi level in the static crystal's bands, which is crude at 10²¹ per cm³. Phonon drag and polarons are left out, and whether the crystal can be so doped or so heated isn't calculated.", "The remaining notes are on the crystal's structure and ground state.", "The gap in r²SCAN is typically 20 to 30% too narrow, by our tests."], "values": {"net_doping_per_cm3": [1e+18, 1e+19, 1e+20, 1e+21], "seebeck_coefficient_microvolt_per_K": {"300 K": [533, 336, 154, 49], "600 K": [630, 432, 241, 88], "900 K": [685, 487, 293, 119]}, "seebeck_coefficient_with_scattering_by_density_of_states_microvolt_per_K": {"300 K": [492, 295, 111, 19], "600 K": [571, 374, 182, 45], "900 K": [623, 426, 232, 72]}, "seebeck_coefficient_by_axis_microvolt_per_K": {"best conducting": {"300 K": [536, 339, 157, 54], "600 K": [636, 439, 248, 95], "900 K": [694, 496, 301, 125]}, "second": {"300 K": [529, 332, 149, 42], "600 K": [619, 421, 230, 78], "900 K": [672, 474, 280, 108]}, "third": {"300 K": [551, 353, 165, 43], "600 K": [640, 442, 248, 84], "900 K": [691, 494, 298, 121]}}, "conductivity_over_relaxation_time_1e18_per_ohm_m_s": {"300 K": [0.052, 0.52, 5.1, 42], "600 K": [0.048, 0.48, 4.7, 40], "900 K": [0.044, 0.44, 4.3, 37]}, "conductivity_over_relaxation_time_by_axis_1e18_per_ohm_m_s": {"best conducting": {"300 K": [0.081, 0.81, 8.0, 73], "600 K": [0.077, 0.77, 7.7, 70], "900 K": [0.073, 0.73, 7.2, 66]}, "second": {"300 K": [0.067, 0.67, 6.4, 45], "600 K": [0.058, 0.58, 5.6, 42], "900 K": [0.05, 0.5, 4.8, 38]}, "third": {"300 K": [0.0084, 0.085, 0.89, 8.3], "600 K": [0.0087, 0.087, 0.87, 7.6], "900 K": [0.0082, 0.082, 0.81, 7.1]}}, "undoped_seebeck_coefficient_microvolt_per_K": {"900 K": 130}, "undoped_seebeck_coefficient_with_scattering_by_density_of_states_microvolt_per_K": {"900 K": -280}, "undoped_seebeck_coefficient_by_axis_microvolt_per_K": {"best conducting": {"900 K": -48}, "second": {"900 K": 584}, "third": {"900 K": -504}}, "undoped_conductivity_over_relaxation_time_1e18_per_ohm_m_s": {"900 K": 0.00091}, "undoped_conductivity_over_relaxation_time_by_axis_1e18_per_ohm_m_s": {"best conducting": {"900 K": 0.0012}, "second": {"900 K": 0.0011}, "third": {"900 K": 0.00043}}, "undoped_carriers_of_each_sign_per_cm3": {"900 K": 1.1e+16}, "fermi_level_below_the_valence_band_top_eV": {"300 K": [-0.1, -0.04, 0.04, 0.22], "600 K": [-0.25, -0.13, 0.0, 0.21], "900 K": [-0.43, -0.25, -0.06, 0.19]}, "conductivity_mass_in_electron_masses": {"300 K": [0.54, 0.54, 0.56, 0.67], "600 K": [0.59, 0.59, 0.6, 0.71], "900 K": [0.64, 0.65, 0.66, 0.76]}, "seebeck_mass_in_electron_masses": {"300 K": [1.4, 1.4, 1.4, 1.6], "600 K": [1.4, 1.4, 1.5, 1.6], "900 K": [1.5, 1.5, 1.5, 1.5]}, "highest_power_factor_over_relaxation_time_1e10_W_per_m_K2_s": {"300 K": 12, "600 K": 35, "900 K": 56}, "doping_at_that_power_factor_per_cm3": {"300 K": 2e+20, "600 K": 4e+20, "900 K": 6e+20}, "seebeck_coefficient_at_that_power_factor_microvolt_per_K": {"300 K": 123, "600 K": 134, "900 K": 156}, "gap_of_these_bands_eV": 1.49}, "structure": {"cell": {"a": 5.602, "b": 4.948, "c": 10.236, "beta": 117.98}, "sites": [["Li", "4e", 0.2159, 0.1132, 0.329], ["Li", "4e", 0.2266, 0.6587, 0.5308], ["P", "4e", 0.3059, 0.157, 0.6127], ["P", "4e", 0.3167, 0.6057, 0.2923]], "relaxed_in": "r²SCAN", "starting_structure": "a measured one from the Crystallography Open Database"}, "ground_state": {"method": "r²SCAN", "program": "dft", "energy_above_hull_meV_per_atom": 0, "magnetic_order": "none"}, "notes_on_the_results": {"notes": ["The bands are r²SCAN's, corrected by a fit to HSE06's own levels at 57 k-points. Near the edges the fit misses a point that is left out of it by about 4 meV, on average.", "The bands have a gap of 1.49 eV, against a gap of 1.10 eV in r²SCAN with spin–orbit coupling.", "Within 0.3 eV of their top, the valence bands have maxima at a point near k = (0.44, 0.39, 0.01) (2 valleys). Here k is in the reciprocal axes of the conventional cell. Valleys with a barrier of under 15 meV between them count as one. Where two bands cross, the interpolation can make the crossing look like a valley.", "The sums count the calculated bands' states within 1.2 eV of the band edges, with BoltzTraP2's limit on the Fermi function's argument (fd._FD_XMAX) set to 60. For the second set, our script finds the mean squared velocity at each energy in bins of 0.005 meV, on up to eight randomly shifted k-meshes.", "BoltzTraP2 interpolated the bands from 1,522 k-points that symmetry leaves distinct, and misses further points near the edges by about 2 meV. The crystal's lattice planes lie up to 9.0 Å apart, so each k-point near a band edge was put on a line of 12 across the zone, at right angles to those planes. As a check, the sums were repeated with lines of half as many, and with a Fourier series that is smoother from one line to the next, each time with other random shifts. That changes the given tables of Seebeck coefficients and conductivities by 4% or less, with a coefficient's size taken as at least 86 μV/K and at most 500.", "The undoped values hang on the gap, and the coefficient above all on the assumption that electrons and holes have the same relaxation time. At 900 K the two sets disagree even in its sign, so the bands alone don't settle it. At 900 K they hold only for a perfect crystal, since a real one's defects can outnumber so few carriers. At 300 and 600 K so few carriers cross the gap that they aren't given."]}, "run_times": {"this_property": ["r²SCAN+SOC single point with band energies, 9 runs (16 atoms, 36 k-points): from 7 s (bands at 11 k-points) to 25 s (bands at 114 k-points) on 16 vCPUs (AMD EPYC), summing to 2.1 min.", "Gaussian-process model of a hybrid's correction to the bands, 3 runs: 2 s each on 4 vCPUs (AMD EPYC), summing to 6 s.", "HSE06+SOC single point with band energies, 2 runs (16 atoms, 24 k-points, light settings): 76 s (bands at 20 k-points) and 96 s (bands at 26 k-points) on 16 vCPUs (AMD EPYC).", "r²SCAN+SOC single point with band energies, 6 runs (16 atoms, 36 k-points): from 43 s to 2.8 min (both of those: bands at 170 k-points) on 16 vCPUs (Intel Xeon), summing to 7.8 min.", "BoltzTraP2, band interpolation and Boltzmann transport, 3 runs (16 atoms, 10 bands): from 41 s to 90 s (both of those: 1,522 irreducible k-points) on 4 vCPUs (AMD EPYC), summing to 3.5 min.", "BoltzTraP2, band interpolation and search for valleys (16 atoms, 10 bands, 507 irreducible k-points): 22 s on 4 vCPUs (AMD EPYC).", "Together these used 3.7 vCPU-hours."]}}